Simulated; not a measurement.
{"formula": "CaTi2O5", "space_group": "Pmmn", "property": "refractive index and optical absorption", "method": {"name": "r²SCAN by independent particles, moved to HSE06's gap, without excitons, local fields, phonons or spin–orbit coupling", "program": "dft", "known_error": "In our tests on 54 crystals with direct gaps over 1.2 eV, it missed the refractive index measured below the gap by 3% on average, while Abbe numbers were about a quarter too high, and absorption near the edge was often only half the measured."}, "notes": ["The onsets share the error of HSE06's gap. In our tests on 35 oxides of early transition metals to which it gave over 4 eV, HSE06's gap was always wider than the measured one, mostly an edge of absorption, by 1.0 eV on average.", "The remaining notes are on the crystal's structure and ground state.", "In a wide-gap oxide of Ti, V, Nb, Ta, Mo or W, the gap in r²SCAN is typically 0 to 15% below the measured edge of absorption, by our tests."], "structure": {"origin_choice": 2, "cell": {"a": 3.607, "b": 11.599, "c": 4.902}, "sites": [["Ca", "2a", 0.25, 0.25, 0.1376], ["Ti", "4e", 0.25, 0.5982, 0.394], ["O", "2b", 0.25, 0.75, 0.54], ["O", "4e", 0.25, 0.0757, 0.4676], ["O", "4e", 0.25, 0.6271, 0.0525]], "relaxed_in": "r²SCAN", "starting_structure": "a calculated one from the Materials Project"}, "values": {"refractive_index_at_long_wavelengths": 1.97, "electronic_permittivity": 3.89, "refractive_index_at_589_nm": 2.01, "refractive_index_at_589_nm_by_polarisation": {"along a": 1.96, "along b": 1.99, "along c": 2.09}, "birefringence_at_long_wavelengths": 0.125, "birefringence_at_589_nm": 0.13, "abbe_number": 33, "onset_of_direct_absorption_at_1_per_μm_eV": 4.86, "onset_above_band_gap_eV": 0.03, "onset_of_direct_absorption_at_10_per_μm_eV": 5.63, "direct_absorption_at_589_nm_per_μm": 0, "efficiency_of_an_ideal_solar_cell_0.5_μm_thick_by_direct_absorption_percent": 0.0}, "ground_state": {"method": "r²SCAN", "program": "dft", "energy_above_hull_meV_per_atom": 24, "magnetic_order": "none"}, "notes_on_the_results": {"notes": ["Every transition is moved up by 1.29 eV, which makes the least direct gap 4.83 eV, as in HSE06. That is also its band gap.", "The transition across r²SCAN's least direct gap, at Γ, is weak: its Kane energy 2|p|²/m is 0.38 eV, as a mean over polarisations (1.1 along a, 0.00 along b and 0.00 along c). The first transition at that point whose mean Kane energy is 1 eV or more lies 2.69 eV higher.", "Some polarisation reaches 1 per μm at 4.83 eV, and at 5.46 eV all of them do, a spread of 0.63 eV. By axis, it is first reached at 4.83 eV along a, 5.10 eV along b and 5.46 eV along c.", "Up to 12 eV, the mean ε₂, smoothed, has peaks of 2.2 at 6.0 eV, 6.5 at 7.9 eV, 5.9 at 9.4 eV and 4.3 at 10.9 eV.", "The remaining notes are on the crystal's structure and ground state.", "The crystal lies 24 meV per atom above another structure of this formula, one built by analogy with a form of CaGe₂O₅, in space group Pbam."]}, "run_times": {"this_property": ["HSE06 single point with band energies (16 atoms, 30 k-points, bands at 3 k-points): 16 s on 16 vCPUs (AMD EPYC).", "r²SCAN single point with independent-particle optics, 2 runs (16 atoms, 80 k-points): 18 s (1 k-point for the optics, 58 empty bands) and 5.4 min (76 empty bands) on 4 vCPUs (AMD EPYC).", "Together these used 27 vCPU-minutes."]}}